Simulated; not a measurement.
{"film": "amorphous InGaZnO₄ (cooled at 270 K/ps)", "defect": "one added H", "series": "Added H atoms in amorphous InGaZnO₄ (cooled at 270 K/ps), from site to site", "method": "Plane-wave PAW DFT in our DFT code, at the one k-point (¼, ¼, ¼) and at the film's own fixed lattice. r²SCAN found the structures, with the middle of a smooth cutoff at 330 eV in the searches and then at 540 eV. HSE06, DD-PBE0 and HISS are single points at those structures, at 510 eV. DD-PBE0 has 1/ε∞ = 0.279 of exact exchange, by the film's calculated ε∞, and HISS is a double range-separated hybrid. An even number of electrons was relaxed without spin, and then tested for a lower magnetic state in r²SCAN, but in the hybrids only at saddles with a narrow gap. \"HSE06, relaxed\" is no single point, but has each structure converged again in HSE06. At each charge DFT relaxed starting structures about the site, and for a full shell that stayed there a learned potential proposed more. The lowest form at the site was taken, which needn't be the lowest in the cell. Where hops were searched, it then settled, step by step, into any lower minimum that it reaches with its electrons kept, either over less than 0.2 eV or, if that minimum is no hop away, by a way no higher than its lowest hop. Values are for the settled form unless they say otherwise. H was searched throughout one sphere, of radius 3.5 Å about an O, so its forms lie at different places. At +1 it's a hydroxyl. At −1 it was searched as H⁻ on metal, and separately as a hydroxyl beside two electrons that metals trap within 4.2 Å of the H, and a level takes the lower of those in each method unless it says otherwise. That second search mostly began by drawing two metals together as the O between them made way. It had no learned potential, hops or settling, so how fast its form arises is unknown, and charge 0 wasn't started from it. A hop moves an O or H by over 1.5 Å to another site, or changes what an H is bonded to. It keeps any trapped electrons at every minimum and saddle on its way, and in r²SCAN has a barrier back of at least 0.15 eV. Its barrier is r²SCAN's highest saddle over the start, with no zero-point energy or correction for images. Where it has several, those within 0.1 eV of that one were tested too, and some lower ones, as where its prefactor is large. Its rate adds the waiting time over any of them that lengthens the wait by a quarter or more in some method. An untested one may still be the slowest. A rate is along that one way, and counts no time in any minimum but the start. A hop's end may fall further. A single hop may be undone, so these aren't the activation energies of diffusion. Climbing-image nudged elastic bands (NEBs) ran towards the likeliest neighbouring minima. A saddle was sought at each hump, and any that converged was relaxed down both sides, until saddles, or NEBs with no hump, joined the two ends, or a few rounds had run. The lowest hops found are given, with each sort of end in turn. Rates are from harmonic transition-state theory with quantum modes and no thermal expansion, times Skodje and Truhlar's tunnelling factor for a parabolic barrier. A prefactor is one saddle's rate divided by exp(−barrier/kT), so it includes the zero-point energy, which the barrier leaves out. Every method's rate has r²SCAN's prefactor, in which any other mode within 15 cm⁻¹ of zero counts as 15. The modes are the whole cell's, at the lower cutoff. Structures and charges are r²SCAN's. In, Ga and Zn count as bonded to O within 2.65, 2.35 and 2.5 Å, and to H within 2.45, 2.2 and 2.25. A bond to O is broken or made if it passes that by 0.15 Å on both sides. Coordinates are in Å from the O, the vacant site, the H or the middle of two H.", "film's_making": "The film is modelled by 8 cubic, periodic and stoichiometric cells of 168 atoms, with no surface and no hydrogen of their own. A learned potential cooled each from a melt, at 270 K/ps from 1,900 to 700 K, at no pressure. r²SCAN relaxed the cells to zero pressure, though a cube keeps a shear stress of about 1 GPa, and aged them: it put a vacancy (neutral, and +2) or a proton at each O, or a hydride beside each metal atom, relaxed, undid that and relaxed again, and kept any form that was over 0.04 eV lower with no O–O or metal–metal bond. A wider search can still find lower ones. A sputtered or ALD film isn't made so, and its structure may differ.", "known_errors": "At 34 sites r²SCAN's search was repeated with twice the effort and another seed. Of their 50 lowest barriers, 37 stayed within 0.05 eV. The rest moved by a median of 24%, and three several-fold, mostly as the defect began in another form. At the full cutoff and with opposite finite differences, 12 hops' r²SCAN prefactors moved by 0.08 of a decade (root mean square; 20%), but the harmonic approximation itself wasn't tested. Converged again in cells eight times as large, in r²SCAN at the lower cutoff, 61 barriers moved by 0.10 eV (root mean square; 12% of their mean), and most where the defect rearranges the film widely. Nine more had saddles whose filled level lay over r²SCAN's conduction edge or within 0.3 eV of it, and at least four of those ionised. Even with their electrons kept at the defect, the nine fell by 25% on average (17% in HSE06 at those structures), and two by over 75%. At the same structures, 31 r²SCAN barriers differed in VASP by 0.05 eV (root mean square; 6%). Against the RPA at the same structures, 36 barriers of defects with H were on average 12% lower in r²SCAN, and 7 to 8% in HSE06 and DD-PBE0, while HISS's scattered by 12%. For 24 of bare vacancies, the root mean square difference was 5% in HSE06 and DD-PBE0, 10% in r²SCAN and 14% in HISS. ", "lab_check": "We found no measurement of single hops in a film, or of H⁻'s, so only H⁺'s long-range diffusion was tested. For H⁺ in crystalline In₂O₃, HSE06's diffusivity at 450 °C was 6 times the measured one, within our bar of 30 times, but its activation energy was 44% (0.21 eV) too high, which misses our bar of 25%. In amorphous InGaZnO₄, HSE06's diffusivity (a geometric mean of eight cells) was off from four measured ones by a factor of 12 (from the logarithms' root mean square), within the bar of 30, being about 12 times too low at 100 °C and 19 times too high at 400. Its activation energy was 54% (0.44 eV) over the slope through those four, which misses the bar of 25%, and the other methods' were 46 to 68% over. The search was widened after the first comparison, in which HSE06 had a factor of 14 and 61%. The four are from one study, by way of a later paper's figure, of films rich in H whose ratio we took to be 1:1:1, and don't lie on one line: deuterium's slope up to 200 °C is 0.89 eV, and H's from 300 °C is 1.29. In crystalline ZnO, where we set no bar as measured slopes disagree, HSE06's diffusivity at 300 °C was about 85 times two measured ones, which traps may lower. Models of films' anneals and transistors' drift that were built on like calculations have missed their tests against measurements.", "cell": {"atoms": "In24 Ga24 Zn24 O96", "side_Å": 12.87, "film's_density_g/cm³": 5.75}, "site": "cell 4, site 79, an O that was chosen at random, apart from its cell's others", "charges": [{"charge": "+1", "start": {"hydrogen_is": "a hydroxyl", "hydrogen": [{"nearest_O_Å": 0.974, "next_O_Å": 2.35, "between_those_O_Å": 2.88, "nearest_O's_metals": "Ga at 1.85 Å (4 O), Zn at 2.00 Å (4 O)", "Bader_charge_e": 0.62}]}, "search": "17 relaxations at neighbouring places, 32 NEBs and 35 saddles, after pooling with another search in this cell", "hops": [{"hop": "the proton moves to another O", "saddles_on_the_way": 2, "H_moves_Å": [1.11], "film's_change": {"furthest_move": "O by 0.86 Å", "move_over_0.5_Å": "4 O and 1 Zn", "bonds_broken": "2 Ga–O and 1 Zn–O", "bonds_made": "2 In–O and 1 Ga–O"}, "saddle": {"its_unstable_mode_moves_most": "H", "hydrogen": [{"nearest_O_Å": 1.219, "next_O_Å": 1.26, "between_those_O_Å": 2.47, "nearest_O's_metals": "Ga at 1.88 Å (4 O), Ga at 1.92 Å (5 O), In at 2.64 Å (7 O)", "Bader_charge_e": 0.63}], "atoms_within_3.5_Å_of_the_moving_H_xyz": "H 0.00 0.00 0.00; O 0.13 -0.29 1.18; O -0.01 0.12 -1.26; Zn 1.71 -0.75 -1.63; O 1.25 -2.23 -0.35; O 0.93 2.45 0.20; Ga 1.38 -1.72 1.48; Ga -1.09 0.25 2.50; Ga 0.14 1.65 -2.24; O -1.97 -1.95 -0.80; O -2.62 0.41 1.49; Ga -0.55 -3.06 -0.28; In 1.80 1.58 2.01; Ga -3.11 -0.74 0.12; O 2.76 -0.44 1.63; O -0.20 -3.00 1.70; O -0.24 1.79 2.94", "imaginary_wavenumber_cm⁻¹": 1025}, "end": {"hydrogen_is": "a hydroxyl", "hydrogen": [{"nearest_O_Å": 0.985, "next_O_Å": 1.97, "between_those_O_Å": 2.94, "nearest_O's_metals": "Ga at 1.93 Å (4 O), Ga at 1.96 Å (5 O)", "Bader_charge_e": 0.63}]}, "end_over_the_start_eV": {"r²SCAN": 0.27, "HSE06": 0.35, "DD-PBE0": 0.38, "HISS": 0.5, "HSE06, relaxed": 0.34}, "barrier_eV": {"r²SCAN": 0.52, "HSE06": 0.59, "DD-PBE0": 0.63, "HISS": 0.76, "HSE06, relaxed": 0.59}, "barrier's_range_across_methods": {"eV": 0.24, "percent_of_their_mean": 39}, "zero-point_change_eV": -0.17, "rates": {"100 °C": {"prefactor_THz": 4300.0, "log10_of_the_rate_per_second": {"r²SCAN": 8.6, "HSE06": 7.6, "DD-PBE0": 7.1, "HISS": 5.4, "HSE06, relaxed": 7.7}, "range_in_decades": 3.2, "H's_rate_over_D's": 4.8}, "250 °C": {"prefactor_THz": 940.0, "log10_of_the_rate_per_second": {"r²SCAN": 10.0, "HSE06": 9.3, "DD-PBE0": 8.9, "HISS": 7.7, "HSE06, relaxed": 9.3}, "range_in_decades": 2.3, "H's_rate_over_D's": 3.2}, "400 °C": {"prefactor_THz": 440.0, "log10_of_the_rate_per_second": {"r²SCAN": 10.8, "HSE06": 10.2, "DD-PBE0": 9.9, "HISS": 9.0, "HSE06, relaxed": 10.3}, "range_in_decades": 1.8, "H's_rate_over_D's": 2.5}}}, {"hop": "the proton moves to another O", "saddles_on_the_way": 1, "H_moves_Å": [1.39], "film's_change": {"furthest_move": "O by 0.38 Å", "bonds_made": "1 In–O"}, "saddle": {"its_unstable_mode_moves_most": "H", "hydrogen": [{"nearest_O_Å": 1.249, "next_O_Å": 1.32, "between_those_O_Å": 2.55, "nearest_O's_metals": "Ga at 1.87 Å (4 O), Ga at 2.01 Å (5 O)", "Bader_charge_e": 0.62}], "atoms_within_3.5_Å_of_the_moving_H_xyz": "H 0.00 0.00 0.00; O -0.86 -0.02 0.90; O 0.71 -0.13 -1.11; Ga -2.09 -1.16 0.07; Ga 1.05 1.32 -2.17; O 1.44 -0.50 2.31; O -1.05 -2.43 -0.83; Ga -0.31 -0.06 2.83; O 1.87 2.11 0.45; Zn 2.46 -1.02 -1.36; O -0.44 2.36 -1.87; O -3.00 -0.02 -1.04; O 2.09 -2.50 -0.10; In 0.34 3.44 -0.04; Ga 0.36 -3.44 -0.15", "imaginary_wavenumber_cm⁻¹": 1333}, "end": {"hydrogen_is": "a hydroxyl", "hydrogen": [{"nearest_O_Å": 0.982, "next_O_Å": 2.31, "between_those_O_Å": 3.17, "nearest_O's_metals": "Ga at 1.92 Å (4 O), Ga at 2.04 Å (5 O), In at 2.60 Å (5 O)", "Bader_charge_e": 0.62}]}, "end_over_the_start_eV": {"r²SCAN": 0.48, "HSE06": 0.53, "DD-PBE0": 0.54, "HISS": 0.59, "HSE06, relaxed": 0.53}, "barrier_eV": {"r²SCAN": 0.95, "HSE06": 1.04, "DD-PBE0": 1.08, "HISS": 1.22, "HSE06, relaxed": 1.04}, "barrier's_range_across_methods": {"eV": 0.27, "percent_of_their_mean": 26}, "zero-point_change_eV": -0.17, "rates": {"100 °C": {"prefactor_THz": 7800.0, "log10_of_the_rate_per_second": {"r²SCAN": 3.1, "HSE06": 1.8, "DD-PBE0": 1.3, "HISS": -0.6, "HSE06, relaxed": 1.9}, "range_in_decades": 3.7, "H's_rate_over_D's": 8.6}, "250 °C": {"prefactor_THz": 1000.0, "log10_of_the_rate_per_second": {"r²SCAN": 5.9, "HSE06": 5.0, "DD-PBE0": 4.6, "HISS": 3.2, "HSE06, relaxed": 5.0}, "range_in_decades": 2.6, "H's_rate_over_D's": 3.9}, "400 °C": {"prefactor_THz": 420.0, "log10_of_the_rate_per_second": {"r²SCAN": 7.5, "HSE06": 6.8, "DD-PBE0": 6.5, "HISS": 5.5, "HSE06, relaxed": 6.8}, "range_in_decades": 2.1, "H's_rate_over_D's": 2.8}}}, {"hop": "the proton moves to another O", "saddles_on_the_way": 2, "at_the_highest": "H turns on its O", "H_moves_Å": [3.5], "film's_change": {"furthest_move": "O by 0.83 Å", "move_over_0.5_Å": "2 O", "bonds_broken": "1 In–O, 1 Ga–O and 1 Zn–O", "bonds_made": "2 In–O and 1 Ga–O"}, "saddle": {"its_unstable_mode_moves_most": "H", "hydrogen": [{"nearest_O_Å": 0.962, "next_O_Å": 2.68, "between_those_O_Å": 3.35, "nearest_O's_metals": "Ga at 1.94 Å (5 O), In at 2.18 Å (6 O)", "Bader_charge_e": 0.57}], "atoms_within_3.5_Å_of_the_moving_H_xyz": "H 0.00 0.00 0.00; O 0.80 -0.40 -0.35; In 1.88 -1.02 1.44; In -1.40 1.91 -1.14; O -0.97 -0.23 2.48; Ga 2.30 0.12 -1.46; O 0.25 -2.54 1.54; Ga -0.27 -0.67 -3.03; O -1.71 0.37 -2.59; O 2.01 1.43 1.93; O -0.80 2.97 0.65; Ga -1.43 -2.00 2.07; O -0.54 -2.30 -2.31; O 1.33 0.36 -3.04; Zn 0.52 2.55 2.16; O -2.74 -1.92 0.75; O -3.17 1.31 -0.19; O 3.47 -0.34 -0.08", "imaginary_wavenumber_cm⁻¹": 355}, "end": {"hydrogen_is": "a hydroxyl", "hydrogen": [{"nearest_O_Å": 0.982, "next_O_Å": 1.93, "between_those_O_Å": 2.84, "nearest_O's_metals": "Ga at 2.00 Å (5 O), In at 2.27 Å (6 O), In at 2.57 Å (6 O)", "Bader_charge_e": 0.59}]}, "end_over_the_start_eV": {"r²SCAN": 0.67, "HSE06": 0.65, "DD-PBE0": 0.66, "HISS": 0.68}, "barrier_eV": {"r²SCAN": 1.12, "HSE06": 1.12, "DD-PBE0": 1.12, "HISS": 1.15, "HSE06, relaxed": 1.11}, "barrier's_range_across_methods": {"eV": 0.04, "percent_of_their_mean": 3}, "zero-point_change_eV": -0.04, "rates": {"100 °C": {"prefactor_THz": 64.0, "log10_of_the_rate_per_second": {"r²SCAN": -1.4, "HSE06": -1.3, "DD-PBE0": -1.4, "HISS": -1.7, "HSE06, relaxed": -1.2}, "range_in_decades": 0.5, "H's_rate_over_D's": 1.6}, "250 °C": {"prefactor_THz": 55.0, "log10_of_the_rate_per_second": {"r²SCAN": 2.9, "HSE06": 3.0, "DD-PBE0": 2.9, "HISS": 2.7, "HSE06, relaxed": 3.0}, "range_in_decades": 0.3, "H's_rate_over_D's": 1.5}, "400 °C": {"prefactor_THz": 52.0, "log10_of_the_rate_per_second": {"r²SCAN": 5.3, "HSE06": 5.4, "DD-PBE0": 5.3, "HISS": 5.1, "HSE06, relaxed": 5.4}, "range_in_decades": 0.3, "H's_rate_over_D's": 1.4}}, "notes": ["At the end, relaxing in HSE06 led to another structure, with a move of 1.2 Å, so that has no value."]}, {"hop": "the proton moves to another O", "saddles_on_the_way": 2, "H_moves_Å": [1.75], "film's_change": {"furthest_move": "O by 0.79 Å", "move_over_0.5_Å": "2 O and 1 Zn", "bonds_broken": "1 In–O, 1 Ga–O and 1 Zn–O", "bonds_made": "1 In–O, 2 Ga–O and 1 Zn–O"}, "saddle": {"its_unstable_mode_moves_most": "H", "hydrogen": [{"nearest_O_Å": 1.216, "next_O_Å": 1.29, "between_those_O_Å": 2.34, "nearest_O's_metals": "Ga at 1.89 Å (4 O), In at 2.24 Å (6 O), In at 2.28 Å (5 O)", "Bader_charge_e": 0.59}], "atoms_within_3.5_Å_of_the_moving_H_xyz": "H 0.00 0.00 0.00; O -0.35 1.11 -0.36; O 0.80 -0.93 -0.39; Ga 1.23 0.64 -1.29; In -2.22 0.51 -1.44; O 1.98 1.32 1.40; In 0.43 2.69 1.07; Ga -2.12 -1.76 1.33; O -1.50 -0.57 2.61; O -3.01 -0.64 0.18; O -1.35 -1.20 -2.54; Zn 2.61 -1.70 -0.33; O -1.00 -2.95 0.40; In -0.24 -2.71 -1.66; O 1.20 0.39 -3.09; O 2.73 1.72 -1.29", "imaginary_wavenumber_cm⁻¹": 1315}, "end": {"hydrogen_is": "a hydroxyl", "hydrogen": [{"nearest_O_Å": 0.977, "next_O_Å": 2.3, "between_those_O_Å": 2.66, "nearest_O's_metals": "Ga at 1.91 Å (4 O), In at 2.30 Å (6 O), In at 2.39 Å (5 O)", "Bader_charge_e": 0.6}]}, "end_over_the_start_eV": {"r²SCAN": 1.06, "HSE06": 1.1, "DD-PBE0": 1.13, "HISS": 1.24, "HSE06, relaxed": 1.1}, "barrier_eV": {"r²SCAN": 1.49, "HSE06": 1.56, "DD-PBE0": 1.6, "HISS": 1.76, "HSE06, relaxed": 1.55}, "barrier's_range_across_methods": {"eV": 0.26, "percent_of_their_mean": 17}, "zero-point_change_eV": -0.16, "rates": {"100 °C": {"prefactor_THz": 13000.0, "log10_of_the_rate_per_second": {"r²SCAN": -4.1, "HSE06": -5.0, "DD-PBE0": -5.5, "HISS": -7.6, "HSE06, relaxed": -4.9}, "range_in_decades": 3.6, "H's_rate_over_D's": 7.0}, "250 °C": {"prefactor_THz": 2000.0, "log10_of_the_rate_per_second": {"r²SCAN": 0.9, "HSE06": 0.3, "DD-PBE0": -0.1, "HISS": -1.6, "HSE06, relaxed": 0.3}, "range_in_decades": 2.5, "H's_rate_over_D's": 3.5}, "400 °C": {"prefactor_THz": 880.0, "log10_of_the_rate_per_second": {"r²SCAN": 3.8, "HSE06": 3.3, "DD-PBE0": 3.0, "HISS": 1.8, "HSE06, relaxed": 3.3}, "range_in_decades": 2.0, "H's_rate_over_D's": 2.6}}}]}, {"charge": "−1", "start": {"hydrogen_is": "H on metal", "hydrogen": [{"nearest_O_Å": 2.462, "its_metals": "Ga at 1.67 Å (4 O), In at 2.34 Å (5 O)", "Bader_charge_e": -0.49}]}, "search": "43 relaxations at neighbouring places, 21 NEBs and 29 saddles", "ionising": "It can give electrons to the conduction band, as it becomes a hydroxyl. In r²SCAN the lowest such way found has its top 0.94 eV over the start. That is only an upper bound, and has no rate, since the band lies well over its true edge at this k-point.", "hops": [{"hop": "H moves among the metals", "saddles_on_the_way": 1, "H_moves_Å": [2.0], "film's_change": {"furthest_move": "O by 1.05 Å", "move_over_0.5_Å": "1 O and 1 In", "bonds_broken": "2 In–O and 1 Zn–O", "bonds_made": "2 In–O"}, "saddle": {"its_unstable_mode_moves_most": "H", "hydrogen": [{"nearest_O_Å": 2.319, "its_metals": "Zn at 1.89 Å (3 O), In at 2.05 Å (5 O)", "Bader_charge_e": -0.48}], "atoms_within_3.5_Å_of_the_moving_H_xyz": "H 0.00 0.00 0.00; Zn -0.88 1.04 -1.31; In 1.08 1.53 0.83; O -1.00 2.05 0.43; Ga -1.04 -1.97 0.82; Ga 1.71 -1.43 -0.85; O 2.39 -0.25 0.37; O 0.95 -0.50 -2.21; O -2.38 -0.63 0.80; O 0.33 -2.57 -0.26; Ga -2.05 1.08 1.61; O -2.25 -0.15 -2.17; O -0.59 -1.90 2.57; O 1.54 0.95 2.85; Zn -0.68 -1.10 -3.15", "imaginary_wavenumber_cm⁻¹": 141}, "end": {"hydrogen_is": "H on metal", "hydrogen": [{"nearest_O_Å": 2.362, "its_metals": "Zn at 1.68 Å (3 O), In at 2.10 Å (5 O)", "Bader_charge_e": -0.49}]}, "end_over_the_start_eV": {"r²SCAN": 0.24, "HSE06": 0.16, "DD-PBE0": 0.15, "HISS": 0.1, "HSE06, relaxed": 0.17}, "barrier_eV": {"r²SCAN": 0.42, "HSE06": 0.38, "DD-PBE0": 0.38, "HISS": 0.41, "HSE06, relaxed": 0.38}, "barrier's_range_across_methods": {"eV": 0.05, "percent_of_their_mean": 11}, "zero-point_change_eV": -0.05, "rates": {"100 °C": {"prefactor_THz": 53.0, "log10_of_the_rate_per_second": {"r²SCAN": 8.0, "HSE06": 8.6, "DD-PBE0": 8.6, "HISS": 8.2, "HSE06, relaxed": 8.5}, "range_in_decades": 0.6, "H's_rate_over_D's": 1.3}, "250 °C": {"prefactor_THz": 41.0, "log10_of_the_rate_per_second": {"r²SCAN": 9.6, "HSE06": 10.0, "DD-PBE0": 10.0, "HISS": 9.7, "HSE06, relaxed": 9.9}, "range_in_decades": 0.4, "H's_rate_over_D's": 1.2}, "400 °C": {"prefactor_THz": 36.0, "log10_of_the_rate_per_second": {"r²SCAN": 10.4, "HSE06": 10.7, "DD-PBE0": 10.7, "HISS": 10.5, "HSE06, relaxed": 10.7}, "range_in_decades": 0.3, "H's_rate_over_D's": 1.2}}}, {"hop": "H moves among the metals", "saddles_on_the_way": 2, "H_moves_Å": [4.15], "film's_change": {"furthest_move": "O by 0.42 Å"}, "saddle": {"its_unstable_mode_moves_most": "O", "hydrogen": [{"nearest_O_Å": 2.43, "its_metals": "In at 1.76 Å (4 O)", "Bader_charge_e": -0.4}], "moving_O's_metals": "Ga at 1.76 Å (4 O), Ga at 1.77 Å (4 O)", "atoms_within_3.5_Å_of_the_moving_O_xyz": "O 0.00 0.00 0.00; Ga -1.38 -0.40 -1.01; Ga 0.57 0.60 1.56; H -2.11 1.12 0.43; O -0.47 -1.77 -2.06; O 2.36 0.14 1.41; O 0.18 -0.74 2.86; O 1.39 -2.62 0.63; Ga 1.02 -2.59 -1.33; O 1.40 0.36 -2.78; O -2.81 -1.49 -0.43; O -2.30 0.78 -2.11; O 0.87 2.39 2.03; Ga 3.07 -1.30 0.56; Ga 0.39 -2.59 2.28", "imaginary_wavenumber_cm⁻¹": 60}, "end": {"hydrogen_is": "H on metal", "hydrogen": [{"nearest_O_Å": 2.279, "its_metals": "In at 1.86 Å (5 O), In at 2.01 Å (5 O)", "Bader_charge_e": -0.41}]}, "end_over_the_start_eV": {"r²SCAN": 0.01, "HSE06": -0.03, "DD-PBE0": -0.04, "HISS": -0.09, "HSE06, relaxed": -0.02}, "barrier_eV": {"r²SCAN": 0.69, "HSE06": 0.64, "DD-PBE0": 0.63, "HISS": 0.58, "HSE06, relaxed": 0.64}, "barrier's_range_across_methods": {"eV": 0.1, "percent_of_their_mean": 16}, "zero-point_change_eV": 0.0, "other_saddles_that_slow_it": [{"over_r²SCAN's_highest_eV": {"r²SCAN": -0.01, "HSE06": -0.04, "DD-PBE0": -0.05, "HISS": -0.09}, "imaginary_wavenumber_cm⁻¹": 61, "zero-point_change_eV": 0.02, "prefactor_THz": {"100 °C": 1.8, "250 °C": 2.2, "400 °C": 2.3}}], "rates": {"100 °C": {"prefactor_THz": 2.4, "log10_of_the_rate_per_second": {"r²SCAN": 2.8, "HSE06": 3.7, "DD-PBE0": 3.8, "HISS": 4.5, "HSE06, relaxed": 3.6}, "range_in_decades": 1.6, "H's_rate_over_D's": 1.1}, "250 °C": {"prefactor_THz": 2.5, "log10_of_the_rate_per_second": {"r²SCAN": 5.5, "HSE06": 6.1, "DD-PBE0": 6.2, "HISS": 6.7, "HSE06, relaxed": 6.1}, "range_in_decades": 1.2, "H's_rate_over_D's": 1.0}, "400 °C": {"prefactor_THz": 2.6, "log10_of_the_rate_per_second": {"r²SCAN": 7.0, "HSE06": 7.5, "DD-PBE0": 7.6, "HISS": 8.0, "HSE06, relaxed": 7.4}, "range_in_decades": 1.0, "H's_rate_over_D's": 1.0}}, "notes": ["Its rates, and H's over D's (in r²SCAN), count the other saddle given too, while the barrier and the prefactor beside them are those of r²SCAN's highest alone. A height over it is from single points at both saddles, as the search left them, with spin tested only at a narrow gap. Relaxed HSE06 takes HSE06's."]}], "notes": ["It also shifts to and from a neighbouring place, over less than 0.2 eV and with too low a barrier back to count as a hop."]}], "note_on_the_runs": "A run of rough relaxations has up to four, with the time of all and the steps of the longest.", "run_times": ["rough r²SCAN relaxations of a search, in our DFT code, 8 runs (169 atoms): 169 to 1,128 s each on 4 vCPUs (AMD EPYC, Intel Xeon).", "rough r²SCAN bands, with their saddles and descents, in our DFT code, 53 runs (169 atoms): 124 to 3,911 s each on 8 vCPUs (AMD EPYC, Intel Xeon).", "a rough r²SCAN saddle and its descents, in our DFT code (169 atoms): 523 s on 4 vCPUs (AMD EPYC 9755).", "r²SCAN saddle search and single point, in our DFT code, 7 runs (169 atoms): 193 to 751 s each on 8 vCPUs (AMD EPYC, Intel Xeon).", "single points in HSE06, DD-PBE0, HISS, with the search for lower states, in our DFT code, 8 runs (169 atoms): 38 to 57 s each on one H100.", "HSE06 saddle search and single point, in our DFT code, 4 runs (169 atoms): 32 to 38 s each on one H100.", "r²SCAN relaxation and single point, in our DFT code, 6 runs (169 atoms): 168 to 560 s each on 8 vCPUs (AMD EPYC, Intel Xeon).", "HSE06 relaxation and single point, in our DFT code, 4 runs (169 atoms): 22 to 29 s each on one H100.", "the whole cell's rough r²SCAN force constants, by finite differences, in our DFT code, 6 runs (169 atoms): 187 to 222 s each on one H100.", "rough r²SCAN relaxations of a search, in our DFT code, 10 runs (169 atoms): 308 to 504 s each on 8 vCPUs (AMD EPYC).", "single points in HSE06, DD-PBE0, HISS, with the search for lower states, in our DFT code, 4 runs (169 atoms): 37 to 43 s each on one H200.", "HSE06 saddle search and single point, in our DFT code, 2 runs (169 atoms): 36 to 39 s each on one H200.", "HSE06 relaxation and single point, in our DFT code, 2 runs (169 atoms): 22 to 24 s each on one H200.", "the whole cell's rough r²SCAN force constants, by finite differences, in our DFT code, 3 runs (169 atoms): 173 to 221 s each on one H200.", "single points in r²SCAN, HSE06, DD-PBE0, HISS, with the search for lower states, in our DFT code, 2 runs (169 atoms): 44 to 61 s each on one H100."]}